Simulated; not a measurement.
{"formula": "Li2ZnSnS4", "space_group": "Pc", "property": "Seebeck coefficient against doping and temperature", "of": {"carriers": "holes"}, "method": {"name": "Boltzmann equation at a constant relaxation time, on r²SCAN's bands with spin–orbit coupling", "program": "The DFT code and BoltzTraP2 26.3.1", "known_error": "In our only tests with gaps over 1 eV in r²SCAN, on three oxides and TiCoSb, whose gaps reach 2.2 eV, it fell short of all 14 measured coefficients, typically by a third."}, "notes": ["BoltzTraP2 interpolated the bands from 156 k-points that symmetry leaves distinct, and misses further points near the edges by about 2 meV.", "Each mass is that of one parabolic band with as many holes and the same conductivity or Seebeck coefficient.", "The values without an axis are for grains of all orientations side by side. In so low a symmetry the axes are the conductivity's principal ones, which are found anew at each doping and temperature.", "While one sign of carrier conducts, the coefficient depends on how the relaxation time changes with energy, and not on its length. The second set of values has scattering in proportion to the density of states, which in doped crystals missed measurements by more, nearly always falling short, and sometimes had the wrong sign.", "Doping only moves the Fermi level in the static crystal's bands, which is crude at 10²¹ per cm³. Phonon drag and polarons are left out, and whether the crystal can be so doped or so heated isn't calculated.", "The remaining notes are on the crystal's structure and ground state.", "The gap in r²SCAN is typically 20 to 30% too narrow, by our tests."], "caution": "Some of these results are doubtful; see the notes after them.", "structure": {"cell": {"a": 6.393, "b": 6.734, "c": 10.211, "beta": 128.72}, "sites": [["Li", "2a", 0, 0.1633, 0], ["Li", "2a", 0.253, 0.3346, 0.7535], ["Zn", "2a", 0.7475, 0.3263, 0.2506], ["Sn", "2a", 0.4989, 0.1724, 0.5024], ["S", "2a", 0.116, 0.1799, 0.4964], ["S", "2a", 0.3832, 0.3271, 0.2529], ["S", "2a", 0.6262, 0.1657, 0.0087], ["S", "2a", 0.866, 0.3446, 0.7487]], "relaxed_in": "r²SCAN", "starting_structure": "a calculated one from the Materials Project"}, "values": {"net_doping_per_cm3": [1e+18, 1e+19, 1e+20, 1e+21], "seebeck_coefficient_microvolt_per_K": {"300 K": [567, 372, 199, 84], "600 K": [696, 498, 306, 137], "900 K": [754, 556, 359, 173]}, "seebeck_coefficient_with_scattering_by_density_of_states_microvolt_per_K": {"300 K": [466, 272, 110, 34], "600 K": [594, 397, 209, 69], "900 K": [666, 468, 274, 104]}, "seebeck_coefficient_by_axis_microvolt_per_K": {"best conducting": {"300 K": [537, 342, 172, 94], "600 K": [667, 470, 279, 154], "900 K": [774, 575, 378, 187]}, "second": {"300 K": [605, 409, 227, 71], "600 K": [723, 525, 330, 121], "900 K": [732, 534, 338, 157]}, "third": {"300 K": [591, 396, 217, 87], "600 K": [707, 509, 314, 134], "900 K": [756, 558, 361, 170]}}, "conductivity_over_relaxation_time_1e18_per_ohm_m_s": {"300 K": [0.02, 0.19, 1.8, 15], "600 K": [0.016, 0.16, 1.6, 14], "900 K": [0.013, 0.13, 1.3, 11]}, "conductivity_over_relaxation_time_by_axis_1e18_per_ohm_m_s": {"best conducting": {"300 K": [0.031, 0.3, 2.5, 16], "600 K": [0.019, 0.19, 1.8, 16], "900 K": [0.014, 0.14, 1.4, 14]}, "second": {"300 K": [0.015, 0.15, 1.6, 16], "600 K": [0.016, 0.16, 1.6, 14], "900 K": [0.014, 0.14, 1.4, 11]}, "third": {"300 K": [0.013, 0.13, 1.3, 13], "600 K": [0.012, 0.12, 1.2, 11], "900 K": [0.011, 0.11, 1.0, 9.4]}}, "fermi_level_below_the_valence_band_top_eV": {"300 K": [-0.1, -0.04, 0.03, 0.15], "600 K": [-0.27, -0.15, -0.03, 0.13], "900 K": [-0.48, -0.3, -0.12, 0.09]}, "conductivity_mass_in_electron_masses": {"300 K": [1.4, 1.5, 1.6, 1.8], "600 K": [1.8, 1.8, 1.8, 2.1], "900 K": [2.2, 2.2, 2.2, 2.5]}, "seebeck_mass_in_electron_masses": {"300 K": [1.8, 1.8, 2.1, 2.9], "600 K": [2.4, 2.4, 2.5, 2.7], "900 K": [2.5, 2.5, 2.5, 2.5]}, "highest_power_factor_over_relaxation_time_1e10_W_per_m_K2_s": {"300 K": 11, "600 K": 26, "900 K": 34}, "doping_at_that_power_factor_per_cm3": {"300 K": 8e+20, "600 K": 8e+20, "900 K": 1e+21}, "seebeck_coefficient_at_that_power_factor_microvolt_per_K": {"300 K": 92, "600 K": 150, "900 K": 173}, "with_a_coefficient_of_at_least_100_microvolt_per_K": {"highest_power_factor_over_relaxation_time_1e10_W_per_m_K2_s": {"300 K": 11}, "doping_at_that_power_factor_per_cm3": {"300 K": 7e+20}, "seebeck_coefficient_at_that_power_factor_microvolt_per_K": {"300 K": 102}}, "gap_of_these_bands_eV": 2.72}, "ground_state": {"method": "r²SCAN", "program": "dft", "energy_above_hull_meV_per_atom": 0, "magnetic_order": "none"}, "notes_on_the_results": {"notes": ["The bands have a gap of 2.72 eV, against a gap of 2.73 eV without spin–orbit coupling.", "Within 0.3 eV of their top, the valence bands have maxima at Γ (one valley), at Γ (one valley, 0.05 eV lower) and at Γ (one valley, 0.12 eV lower).", "The highest power factor is sought among the dopings of 10¹⁷ to 10²¹ per cm³ that give the coefficient the carriers' own sign, and leave the Fermi level within 0.5 eV of the gap. At 900 K it is still rising at one of those limits. At 300 K its coefficient is under 100 μV/K in size, so the carriers' own conduction of heat would leave a poor thermoelectric."]}, "run_times": {"this_property": ["r²SCAN+SOC single point with band energies, 3 runs (16 atoms, 36 k-points): from 17 s (bands at 39 k-points) to 71 s (bands at 115 k-points) on 16 vCPUs, summing to 1.8 min.", "BoltzTraP2, band interpolation and Boltzmann transport (16 atoms, 24 bands, 156 irreducible k-points): 5 s on 4 vCPUs (AMD EPYC).", "BoltzTraP2, band interpolation and search for valleys (16 atoms, 24 bands, 156 irreducible k-points): 2 s on 4 vCPUs (AMD EPYC).", "Together these used 30 vCPU-minutes."]}}